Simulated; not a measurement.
{"formula": "Zr2NiAu3Al2", "space_group": "P3m1", "property": "electric field gradients and quadrupole couplings", "method": {"name": "r²SCAN", "program": "our DFT code", "known_error": "These runs use's own PAW data, which differ from the ground state's."}, "notes": ["The gradients are for atoms at rest. Vzz is the tensor's principal value of largest size. A coupling is the size of eQVzz/h, for the isotope's tabulated quadrupole moment Q (Stone, IAEA, INDC(NDS)-0833, 2021). A site's number counts its element's sites in the structure's order.", "Spin–orbit coupling is left out, which can move the gradients at and beside Au. In our tests it moved some heavy elements' by next to nothing, and Bi's in Bi₂Se₃ by over half."], "structure": {"cell": {"a": 4.354, "c": 8.516}, "sites": [["Zr", "1a", 0, 0, 0], ["Zr", "1b", "1/3", "2/3", 0.4843], ["Ni", "1a", 0, 0, 0.3167], ["Au", "1a", 0, 0, 0.6401], ["Au", "1b", "1/3", "2/3", 0.1641], ["Au", "1b", "1/3", "2/3", 0.8335], ["Al", "1c", "2/3", "1/3", 0.2726], ["Al", "1c", "2/3", "1/3", 0.7339]], "relaxed_in": "r²SCAN", "starting_structure": "a calculated one from the Open Quantum Materials Database"}, "values": {"sites": {"Zr1": {"Vzz_1e21_V_per_m2": -5.79, "asymmetry": 0.0, "isotope": "91Zr", "quadrupole_coupling_size_MHz": 24.6, "highest_NQR_line_MHz": 7.39}, "Zr2": {"Vzz_1e21_V_per_m2": -5.96, "asymmetry": 0.0, "isotope": "91Zr", "quadrupole_coupling_size_MHz": 25.4, "highest_NQR_line_MHz": 7.61}, "Ni": {"Vzz_1e21_V_per_m2": 3.72, "asymmetry": 0.0, "isotope": "61Ni", "quadrupole_coupling_size_MHz": 14.6, "highest_NQR_line_MHz": 7.28}, "Au1": {"Vzz_1e21_V_per_m2": -1.53, "asymmetry": 0.0, "Vzz_axis": "along c (towards a neighbouring Ni)", "isotope": "197Au", "quadrupole_coupling_size_MHz": 20.2, "highest_NQR_line_MHz": 10.1}, "Au2": {"Vzz_1e21_V_per_m2": 5.91, "asymmetry": 0.0, "Vzz_axis": "along c (along its bonds to Au and Zr)", "isotope": "197Au", "quadrupole_coupling_size_MHz": 78.2, "highest_NQR_line_MHz": 39.1}, "Au3": {"Vzz_1e21_V_per_m2": -1.59, "asymmetry": 0.0, "Vzz_axis": "along c (towards a neighbouring Au)", "isotope": "197Au", "quadrupole_coupling_size_MHz": 21.1, "highest_NQR_line_MHz": 10.5}, "Al1": {"Vzz_1e21_V_per_m2": 4.1, "asymmetry": 0.0, "isotope": "27Al", "quadrupole_coupling_size_MHz": 14.5, "highest_NQR_line_MHz": 4.36}, "Al2": {"Vzz_1e21_V_per_m2": 2.3, "asymmetry": 0.0, "isotope": "27Al", "quadrupole_coupling_size_MHz": 8.15, "highest_NQR_line_MHz": 2.44}}}, "ground_state": {"method": "r²SCAN", "program": "our DFT code", "energy_above_hull_meV_per_atom": 52, "magnetic_order": "none"}, "notes_on_the_results": {"notes": ["By Löwdin's projections in our DFT code, Au1's d orbitals hold 9.54 electrons, and dxy + dx²−y² − (dxz + dyz)/2 − dz² is −0.01, with z along the axis of Vzz; Au2's d orbitals hold 9.49 electrons, and dxy + dx²−y² − (dxz + dyz)/2 − dz² is +0.02, with z along the axis of Vzz; Au3's d orbitals hold 9.54 electrons, and dxy + dx²−y² − (dxz + dyz)/2 − dz² is +0.01, with z along the axis of Vzz. These counts move charge from anions to cations, so they compare only between sites with like neighbours, and to about 0.03 electron. A positive imbalance makes Vzz more positive, but uneven p orbitals, which aren't counted, often outweigh it.", "The gradient at Au1, Au2 and Au3 is less sure than the known error says. Those of linear gold(I) were 11 to 38% too small, and those of square-planar gold(III) up to 1.9 mm/s off, most of all where the measured one is near zero.", "The gradient at Ni is less sure than the known error says. In our repeats of gradients over 0.3 × 10²¹ V/m² that passed our other checks, our DFT code's and VASP's sizes differed by over a quarter at 17 of 48 sites of Ni, against 4% of the sites of most other elements.", "At Zr1, Zr2, Ni, Al1 and Al2, a coarser mesh of k-points may change the gradient by up to a quarter, or by 0.04 × 10²¹ V/m² where it is small."]}, "run_times": {"this_property": ["Our DFT code, r²SCAN single point with electric field gradients (8 atoms, 3,630 k-points): 1.9 min on 4 vCPUs (Intel Xeon).", "Our DFT code, r²SCAN single point with electric field gradients on a coarser k-mesh as a check (8 atoms, 1,800 k-points): 96 s on 4 vCPUs (Intel Xeon).", "Our DFT code, r²SCAN single point (8 atoms, 882 k-points): 48 s on 4 vCPUs (AMD EPYC).", "Together these used 17 vCPU-minutes."]}}